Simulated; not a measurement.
{"formula": "NiIrPt2", "space_group": "Cmmm", "property": "optical response and colour of a metal", "method": {"name": "r²SCAN", "program": "dft", "known_error": "In our tests on 21 metals, its reflectance near 633 nm missed the measured one by 4 percentage points in the median, but by 19 to 28 in copper, TiN and AuAl₂, and in an earlier test by 38 in VN."}, "notes": ["The spectrum is that of independent particles, without local fields or spin–orbit coupling. The free electrons' damping isn't calculated, but taken as 0.1 eV. The transitions between bands are smeared by 0.1 eV, and their lifetimes, which would smooth peaks and dips, are left out.", "A reflectance is a flat surface's at normal incidence, and the colour is that of its mirror reflection in daylight. They and ε are means over polarisations. The film is free-standing and has that mean ε, and the sunlight is AM1.5G. The sphere is far smaller than the wavelength, and a value for a range is a mean over photon energy.", "These are the figures of the magnetic order that is given, and can change much with that order. The plasma energy and colour can be far off if the moments are false.", "The lowest plasmon is taken as the first energy at which ε₁ rises through zero with an ε₂ under 2, or under 5 if that zero is sharp.", "The remaining notes are on the crystal's structure and ground state.", "r²SCAN can give a metal moments that are too large, or that the real one lacks, and can choose the wrong order."], "structure": {"cell": {"a": 5.4, "b": 7.689, "c": 2.714}, "sites": [["Ni", "2a", 0, 0, 0], ["Ir", "2b", 0.5, 0, 0], ["Pt", "4f", 0.25, 0.25, 0.5]], "relaxed_in": "r²SCAN", "starting_structure": "a calculated one from the Alexandria database"}, "values": {"unscreened_plasma_energy_of_free_electrons_eV": 7.5, "least_unscreened_plasma_energy_over_polarisations_eV": 6.9, "polarisation_of_plasmon_and_onset": "along c", "lowest_plasmon_eV": null, "interband_onset_eV": null, "reflectance_percent": {"450 nm": 69, "550 nm": 73, "633 nm": 75, "650 nm": 75}, "permittivity_at_633_nm": {"ε1": -22, "ε2": 26}, "interband_ε2": {"0.5 eV": 141, "0.75 eV": 74, "1 eV": 48, "1.25 eV": 36, "1.5 eV": 32, "2 eV": 24, "3 eV": 13, "5 eV": 5.8}, "plasmonic_quality_−ε1/ε2_at_633_nm": 0.85, "colour_CIELAB": {"L*": 88, "a*": 0, "b*": 3, "C*": 3}, "sunlight_absorbed_by_an_opaque_piece_percent": 23, "daylight_through_a_10_nm_film_percent": 16, "width_of_hyperbolic_range_eV": 0.0, "absorption_of_a_small_sphere_in_water_um2_per_um3": {"400 to 700 nm": 11, "700 to 1350 nm": 2.4}, "mean_interband_ε2_from_800_to_2500_nm": 58}, "ground_state": {"method": "r²SCAN", "program": "dft", "energy_above_hull_meV_per_atom": 46, "magnetic_order": "ferromagnetic"}, "notes_on_the_results": {"notes": ["The free electrons' plasma energy is 7.50 eV (7.4 along a, 6.9 along b and 8.1 along c). The plasmon is given for light polarised along c, where the crystal conducts best. That polarisation's ε₁ first rises through zero at 6.92 eV, but with an ε₂ of 3.6 that is too damped to count as a plasmon. With such a loss a zero counts only if its width is under a fifth of its energy, and this one's width is 3.78 eV. That polarisation has no plasmon up to 24 eV.", "For light polarised along c, the ε₂ of the transitions between bands is already over 1 at 0.3 eV, the lowest energy that is looked at, so no onset is given.", "At 633 nm, depending on the polarisation, it reflects 79% along a, 74% along b and 72% along c, a contrast of 7 points.", "The absorption of a small sphere of it in water has no strong, clear peak between 0.5 and 5 eV, but rises to 93 μm² per μm³ by 5 eV. The sphere's plasmon needs ε₁ near −3.5 and a small ε₂.", "From 6.61 eV to 6.91 eV, ε₁ is negative for one polarisation and positive for another. But to count as hyperbolic it has to be larger in size than ε₂ in both, and no such range is 0.05 eV wide. Within that stretch it comes nearest at 6.76 eV, where ε is 0.35 + 3.5i along a, −0.11 + 3.9i along b and −0.36 + 3.6i along c."]}, "run_times": {"this_property": ["r²SCAN single point with independent-particle optics (4 atoms, 3,672 k-points, 1,836-point k-mesh for the optics, 78 bands, k·p interpolation between the k-points, spin-polarised): 83 s on 16 vCPUs (Intel Xeon)."]}}